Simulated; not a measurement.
{"formula": "RbFeSeS", "space_group": "C2/m", "property": "orbital make-up of the electronic states", "method": {"name": "r²SCAN+rVV10, with Löwdin's projections of the states", "program": "our DFT code", "known_error": "In our tests on 61 crystals, our DFT code and VASP agreed within 0.05 eV on a centre and 1 point on a share nine times in ten, but another choice of orbitals often changes a share by 10 to 60% of itself, and typically moves a centre by 0.1 eV, or by 0.3 for an early metal's d and 0.7 for a metal's p."}, "notes": ["Our DFT code projects the states on free atoms' orbitals, made orthogonal by Löwdin's method, and our own script averages over energy, so counts and shares are approximate.", "A shell's centre is the mean energy of the middle 80% of its filled states, over all its element's atoms, and its marks are the means around their 10% and 90% points. Its count includes its share of the bonds, so a formally empty shell has one too.", "Energies are from the valence-band top, and states are counted down to −12 eV, or −17 for Rb 4p, Se 4p and S 3p. A shell may have gaps between its marks, so its centre is a mean and needn't be a level. Weight in a distant band can pull a mark far out, and the centre too.", "The shares of the highest filled and the lowest empty state are means over any states that are degenerate with them. Those within 0.3 eV can differ, since a flatter band nearby can outweigh that state.", "The rest of the states lies in shells that aren't named, such as most elements' outer s, or in no orbital, as between the atoms. Most metals' empty p shells aren't projected on, so their neighbours' counts and shares take in part of that weight.", "These states are calculated without spin–orbit coupling, which would split Rb 4p and Se 4p.", "The remaining notes are on the crystal's structure and ground state.", "Without a U, the gap in r²SCAN+rVV10 of a compound with moments on an open d shell can be several times too narrow.", "r²SCAN+rVV10 can choose the wrong magnetic order, or give one to a crystal that really has none."], "structure": {"cell": {"a": 13.086, "b": 5.508, "c": 7.052, "beta": 120.5}, "sites": [["Rb", "4i", 0.1793, 0, 0.6625], ["Fe", "4g", 0, 0.2444, 0], ["Se", "4i", 0.4831, 0, 0.7189], ["S", "4i", 0.157, 0, 0.127]], "relaxed_in": "r²SCAN+rVV10", "starting_structure": "a calculated one from the Open Quantum Materials Database"}, "values": {"filled_shells": {"Rb 4p": {"electrons_per_atom": 6.0, "centre_eV": -10.88, "lower_mark_eV": -11.0, "upper_mark_eV": -10.8}, "Fe 3d": {"electrons_per_atom": 6.3, "centre_eV": -3.65, "lower_mark_eV": -4.9, "upper_mark_eV": -1.2}, "Se 4p": {"electrons_per_atom": 4.8, "centre_eV": -2.3, "lower_mark_eV": -4.5, "upper_mark_eV": -0.6}, "S 3p": {"electrons_per_atom": 4.9, "centre_eV": -2.7, "lower_mark_eV": -4.7, "upper_mark_eV": -0.7}}, "shares_within_0.3_eV_of_the_valence_band_top_percent": {"Se 4p": 45, "S 3p": 35, "Fe 3d": 17, "the rest": 3}, "shares_within_0.3_eV_of_the_conduction_band_bottom_percent": {"Fe 3d": 75, "Se 4p": 10, "S 3p": 10, "the rest": 6}, "shares_of_the_highest_filled_state_percent": {"Se 4p": 45, "S 3p": 38, "Fe 3d": 15, "the rest": 2}, "shares_of_the_lowest_empty_state_percent": {"Fe 3d": 85, "S 3p": 5, "Se 4p": 5, "the rest": 5}}, "ground_state": {"method": "r²SCAN+rVV10", "program": "our DFT code", "energy_above_hull_meV_per_atom": 2, "magnetic_order": "antiferromagnetic"}, "notes_on_the_results": {"notes": ["The highest energy at which Rb 4p holds most of the states is −10.73 eV, and the next band begins 5.25 eV above that.", "The remaining notes are on the crystal's structure and ground state.", "The crystal's relaxation began in space group Immm with 8 atoms in the primitive cell, and didn't keep that symmetry."]}, "run_times": {"this_property": ["Our DFT code, r²SCAN+rVV10 single point with density of states (16 atoms, 5×5×5 k-mesh, 11×11×11 k-mesh for the density of states, spin-polarised): 4.3 min on 16 vCPUs (AMD EPYC)."]}}